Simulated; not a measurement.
{"formula": "NdScO3", "space_group": "Pnma", "property": "the elastic constants, and the bulk, shear and Young's moduli", "method": {"name": "small strains, starting from the crystal as relaxed in LDA", "program": "our DFT code", "run_in": "LDA", "as_run": ["Our DFT code strained the relaxed crystal, in LDA."], "in_general": "The cell is strained slightly along each independent direction, its atoms are relaxed, and the elastic constants are read from the stresses, in the ground state's own method and magnetic order. The moduli are Hill's means for a dense polycrystal at 0 K. They say how a perfect crystal gives at first, and nothing of when it yields or breaks. Our DFT code, VASP or ABINIT gives the forces and stresses, and our own scripts fit the constants to them. Outside our DFT code they also relax the atoms, and they correct VASP's stress for its cutoff.", "caveats": ["Our PAW files hold the 4f electrons of Nd in the core, as those of a trivalent ion, so its 4f moments and levels are left out unless a method treats that shell by name."]}, "notes": ["Our DFT code strained the relaxed crystal, in LDA."], "values": {"bulk_modulus_in_GPa": 187, "shear_modulus_in_GPa": 90, "Young's_modulus_in_GPa": 233}, "structure": {"cell": {"a": 5.724, "b": 7.889, "c": 5.497}, "sites": [["Nd", "4c", 0.0581, 0.25, 0.4841], ["Sc", "4a", 0, 0, 0], ["O", "4c", 0.4608, 0.25, 0.608], ["O", "8d", 0.2002, 0.5571, 0.6989]], "relaxed_in": "LDA", "starting_structure": "a measured one from the Crystallography Open Database"}, "notes_on_the_results": {"notes": ["Elastic constants in GPa (atoms relaxed under strains of about 1%, x along a and y in the plane of a and b): C₁₁ = 300, C₁₂ = 126, C₁₃ = 147, C₂₂ = 286, C₂₃ = 125, C₃₃ = 303, C₄₄ = 90.4, C₅₅ = 90.1, C₆₆ = 108.", "A polycrystal, by Hill's mean: bulk modulus 187 GPa, shear modulus 89.9 GPa, Young's modulus 233 GPa, Poisson's ratio 0.29."]}, "run_times": {"this_calculation": ["Our DFT code, LDA relaxation in a fixed cell for the elastic constants, 6 runs (20 atoms, 72 k-points): from 11 s to 17 s (both of those: 5 steps) on 16 vCPUs (AMD EPYC), summing to 79 s.", "Our DFT code, LDA relaxation in a fixed cell for the elastic constants (20 atoms, 72 k-points, 2 steps): 22 s on 4 vCPUs (Intel Xeon).", "Together these used 23 vCPU-minutes."]}}